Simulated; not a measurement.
{"formula": "La6RhIr2Pt", "space_group": "R3", "property": "electric field gradients and quadrupole couplings", "method": {"name": "r²SCAN", "program": "dft", "known_error": "These runs use's own PAW data, which differ from the ground state's."}, "notes": ["The gradients are for atoms at rest. Vzz is the tensor's principal value of largest size. A coupling is the size of eQVzz/h, for the isotope's tabulated quadrupole moment Q (Stone, IAEA, INDC(NDS)-0833, 2021). A site's number counts its element's sites in the structure's order.", "Spin–orbit coupling is left out, which can move the gradients at and beside Ir and Pt. In our tests it moved some heavy elements' by next to nothing, and Bi's in Bi₂Se₃ by over half.", "We haven't compared a gradient at Pt with measurement, so the known error doesn't cover it."], "caution": "Some of these results are doubtful; see the notes after them.", "values": {"sites": {"La1": {"Vzz_1e21_V_per_m2": 8.02, "asymmetry": 0.51, "isotope": "139La", "quadrupole_coupling_size_MHz": 39.9, "highest_NQR_line_MHz": 8.32}, "La2": {"Vzz_1e21_V_per_m2": 8.36, "asymmetry": 0.8, "isotope": "139La", "quadrupole_coupling_size_MHz": 41.6, "highest_NQR_line_MHz": 8.31}, "Rh": {"Vzz_1e21_V_per_m2": -4.03, "asymmetry": 0.0}, "Ir1": {"Vzz_1e21_V_per_m2": -6.56, "asymmetry": 0.0, "Vzz_axis": "along c", "isotope": "191Ir", "quadrupole_coupling_size_MHz": 129, "highest_NQR_line_MHz": 64.7}, "Ir2": {"Vzz_1e21_V_per_m2": -7.86, "asymmetry": 0.0, "Vzz_axis": "along c", "isotope": "191Ir", "quadrupole_coupling_size_MHz": 155, "highest_NQR_line_MHz": 77.6}, "Pt": {"Vzz_1e21_V_per_m2": -10.3, "asymmetry": 0.0}}}, "structure": {"cell": {"a": 7.248, "c": 20.035}, "sites": [["La", "9b", -0.0017, 0.3293, 0], ["La", "9b", 0.0024, 0.658, 0.8353], ["Rh", "3a", 0, 0, 0.2515], ["Ir", "3a", 0, 0, 0.0837], ["Ir", "3a", 0, 0, 0.5844], ["Pt", "3a", 0, 0, 0.7526]], "relaxed_in": "r²SCAN", "starting_structure": "a calculated one from the Alexandria database"}, "ground_state": {"method": "r²SCAN", "program": "dft", "energy_above_hull_meV_per_atom": 35, "magnetic_order": "none"}, "notes_on_the_results": {"notes": ["By Löwdin's projections in the DFT code, Ir1's d orbitals hold 8.13 electrons, and dxy + dx²−y² − (dxz + dyz)/2 − dz² is +0.04, with z along the axis of Vzz; Ir2's d orbitals hold 8.14 electrons, and dxy + dx²−y² − (dxz + dyz)/2 − dz² is +0.02, with z along the axis of Vzz. These counts move charge from anions to cations, so they compare only between sites with like neighbours, and to about 0.03 electron. A positive imbalance makes Vzz more positive, but uneven p orbitals, which aren't counted, often outweigh it.", "The gradient at Pt is what is left of large parts that cancel.", "The gradient at Ir1 and Ir2 is less sure than the known error says.", "At La1, La2, Rh and Pt, a coarser mesh of k-points may change the gradient by up to a quarter, or by 0.04 × 10²¹ V/m² where it is small.", "Where the asymmetry is near 1, Vzz's sign and axis say little."]}, "run_times": {"this_property": ["r²SCAN single point with electric field gradients (10 atoms, 1,600 k-points): 3.7 min on 16 vCPUs (Intel Xeon).", "r²SCAN single point with electric field gradients on a coarser k-mesh as a check (10 atoms, 9×9×9 k-mesh): 5.0 min on 4 vCPUs (Intel Xeon).", "r²SCAN single point (10 atoms, 7×7×7 k-mesh): 23 s on 16 vCPUs (AMD EPYC).", "Together these used 85 vCPU-minutes."]}}